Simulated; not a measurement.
{"formula": "WMoSe2S2", "space_group": "P-6m2", "property": "self-trapping of a carrier as a small polaron", "of": {"carrier": "electron"}, "method": {"name": "r²SCAN+rVV10 supercell at one k-point, searched from several distortions in PBEsol, with the carrier's self-interaction avoided by taking its energy from an orbital of the distorted, neutral cell and its forces from a run with a twentieth of it", "program": "VASP 6.6.1, with our DFT code for the permittivities", "known_error": "In 34 cases in oxides and halides, of which only three were free holes, it agreed with measurement on whether a carrier traps itself."}, "notes": ["A starting distortion around a single atom was calculated for W and Mo, and for no other element.", "The values leave out spin–orbit coupling."], "caution": "The crystal's structure or ground state is in some doubt; see the notes after the results.", "structure": {"cell": {"a": 3.232, "c": 12.814}, "sites": [["W", "1a", 0, 0, 0], ["Mo", "1d", "1/3", "2/3", 0.5], ["Se", "2g", 0, 0, 0.3687], ["S", "2h", "1/3", "2/3", 0.1204]], "relaxed_in": "r²SCAN+rVV10", "starting_structure": "a calculated one from the Alexandria database"}, "values": {"trapping_energy_eV": 0.0}, "ground_state": {"method": "r²SCAN+rVV10", "program": "our DFT code", "energy_above_hull_meV_per_atom": 13, "magnetic_order": "none"}, "notes_on_the_results": {"notes": ["The supercell has 54 atoms, and its images lie 9.7 Å apart. In that cell, at one mean-value k-point, away from Γ, VASP relaxed three starting distortions with PBEsol, in which none bound the electron, and then the likeliest of them with r²SCAN+rVV10. In r²SCAN+rVV10, at that k-point, the undistorted cell's lowest empty orbital is 95% on W and 5% on S, counting only what lies within spheres about the atoms, which would miss much of it if it is s-like.", "No self-trapped electron was found. From the likeliest starting structure it spread too far to count as localised in both functionals, even when the forces that it exerts on the atoms were artificially increased. So the trapping energy is given as 0. A large polaron, wider than the cell, isn't ruled out.", "The remaining notes are on the crystal's structure and ground state.", "At its size, the gap in r²SCAN+rVV10 is typically 20 to 40% too narrow, by our tests, and can be under half the real one."]}, "run_times": {"this_property": ["Our DFT code, r²SCAN single point, 2 runs (6 atoms): 3 s (98 k-points) and 6 s (432 k-points) on 4 vCPUs (AMD EPYC).", "Our DFT code, r²SCAN single point with band energies, 2 runs (6 atoms, 300 k-points): 6 s (bands at 12 k-points) and 20 s (bands at 124 k-points) on 4 vCPUs (AMD EPYC).", "Our DFT code, r²SCAN DFPT Γ-point phonons, permittivity and Born charges with their ground state (6 atoms, 300 k-points, further k-points of its own for the field's response): 19 s on 16 vCPUs (AMD EPYC)."]}}